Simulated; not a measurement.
{"formula": "PdSe2O5", "space_group": "C2/c", "property": "point defect", "of": {"defect": "N on O's site", "site": ["O", "8f", 0.1292, 0.2314, 0.5076]}, "method": {"name": "HSE06 supercell at one k-point, with the atoms held where r²SCAN+rVV10 left them after a search in PBEsol, and corrected for its size", "program": "VASP 6.6.1, with our DFT code for the band gap and the permittivities, and pydefect 0.10.1 for the correction", "known_error": "Only two deep acceptors' levels were checked, which were 0.06 and 0.13 eV deeper than measured."}, "notes": ["Only the nearest neighbours are listed, so longer bonds may be left out.", "In such a compound of Pd, HSE06's gap may be too wide as well as too narrow, and the levels' depths err with it.", "The remaining notes are on the crystal's structure and ground state.", "In our tests on compounds of Rh, Ir, Pd, Pt or Au with oxygen or a halogen, the gap in r²SCAN+rVV10 was typically 30 to 50% narrower than HSE06's, which may itself be too wide."], "caution": "Some of these results are doubtful; see the notes after them.", "structure": {"cell": {"a": 12.172, "b": 5.598, "c": 7.065, "beta": 107.59}, "sites": [["Pd", "4a", 0, 0, 0], ["Se", "8f", 0.1397, 0.4115, 0.3208], ["O", "4e", 0, 0.5509, 0.25], ["O", "8f", 0.1296, 0.2299, 0.1266], ["O", "8f", 0.1292, 0.2314, 0.5076]], "relaxed_in": "r²SCAN+rVV10", "starting_structure": "a measured one from the Crystallography Open Database"}, "values": {"host_band_gap_eV": 2.85, "stable_charges": [0, -1], "transition_levels": [{"charges": "0/-1", "above_valence_band_eV": 1.47, "below_conduction_band_eV": 1.39}]}, "ground_state": {"method": "r²SCAN+rVV10", "program": "our DFT code", "energy_above_hull_meV_per_atom": 0, "magnetic_order": "none"}, "notes_on_the_results": {"notes": ["Charges from +1 to −1 were calculated, in a supercell of 80 atoms whose images lie 10.4 Å apart. There, at one mean-value k-point, away from Γ, VASP relaxed twelve defect structures with PBEsol, and then, with r²SCAN+rVV10, the best at each charge that the defect held. A relaxation stops, often at its first step in the second functional, once it is predicted to gain under 4 meV more in the first or 8 meV in the second, and that gain is counted. One that runs out of steps may have up to 50 meV left. The size correction (after Kumagai and Oba) uses a static permittivity of 5.7 to 8.3 by axis. Of three sites it is on the one that is lowest at a charge of −1, by 0.01 and 0.14 eV in PBEsol. Its other charges were started only there, and on another site its levels may differ.", "VASP then ran HSE06 on three of the defect's structures and on the perfect cell, with the atoms held. Those are the states that were stable in r²SCAN or might become so, and the hybrid hasn't tested any other charge. The valence-band top is the perfect cell's highest level, moved by r²SCAN's step from its k-point to the true top, and the gap of 2.9 eV is HSE06's by our DFT code.", "As the Fermi level rises through the gap, the defect's charge goes from 0 to −1. (0/−1) lies 1.47 eV above the valence-band top and 1.39 eV below the conduction-band bottom. No positive state was found to be stable in the gap.", "Counting from the valence-band top, the study from r²SCAN+rVV10's energies, in the same gap, has (0/−1) at 1.52 eV.", "At a charge of −1, it has 1 Se at 1.70 Å and 1 Pd at 1.98 Å, where O had 1 Se at 1.70 Å and 1 Pd at 2.03 Å. At a charge of 0, with one unpaired electron and 83% of the atoms' spin on one N and one Pd, it has 1 Se at 1.78 Å and 1 Pd at 1.90 Å, where O had 1 Se at 1.70 Å and 1 Pd at 2.03 Å.", "At a charge of 0, HSE06 leaves a force of 0.8 eV/Å, net of any in the perfect cell, on an atom, so that state might gain up to some tenths of an eV by relaxing."]}, "run_times": {"this_property": ["Our DFT code, r²SCAN single point, 2 runs (16 atoms): 14 s (48 k-points) and 14 s (200 k-points) on 4 vCPUs.", "Our DFT code, r²SCAN single point with band energies (16 atoms, 48 k-points, bands at 88 k-points): 10 s on 16 vCPUs (AMD EPYC).", "Our DFT code, r²SCAN single point with band energies, 2 runs (16 atoms): 13 s (48 k-points, bands at 26 k-points) and 14 s (108 k-points, bands at 4 k-points) on 4 vCPUs.", "Our DFT code, HSE06 single point with band energies (16 atoms, 75 k-points, bands at 2 k-points): 1.8 min on 16 vCPUs (AMD EPYC).", "Our DFT code, r²SCAN DFPT Γ-point phonons, permittivity and Born charges with their ground state (16 atoms, 120 k-points, further k-points of its own for the field's response): 1.9 min on 16 vCPUs (AMD EPYC).", "pydefect, finite-size charge corrections, 17 runs: 2 to 3 s each on 4 vCPUs (AMD EPYC), summing to 43 s.", "Its runs, timed or not, include those on the perfect crystal, and the semilocal search for the defect's structures."]}}